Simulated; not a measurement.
{"material": "amorphous SiO₂/largely crystalline HfO₂ with an oxide layer of 50% Ca and 50% V", "family": "dipole layers between amorphous silica and largely crystalline hafnia", "design": {"dopant": "V", "codopant": "Ca", "share": 50}, "added_cations_1e14_per_cm2": {"Ca": 3.63, "V": 3.63}, "method": "Learned potentials made this structure. NEP89 quenched the two films, and PET-MAD relaxed them, and then, with every mass set to 25 u, melted the middle of the stack at 5000 K, held it at 3200 K for 4.5 ps, cooled it to 1400 K in 9 ps and then to 100 K, and relaxed it. r²SCAN at 500 eV (PAW, Γ point, dipole correction) then relaxed it for up to 12 steps, towards 0.12 eV/Å. Atoms tagged 0 stayed where the potentials put them, and those tagged 2 moved as one body. The undoped stacks' and crystalline oxides' values were calculated beforehand in the DFT code, with the same PAW files. A threshold shift is the vacuum step of a blank, which is the same stack with a layer of HfO₂, less this stack's.", "check_against_measurements": "This method missed its check: for six elements, differences between mean shifts were 0.32 V off, where 0.25 was allowed and predicting no change gives 0.44. That supports a large change's direction, and not its size. The other quantities are unchecked. No measured shift was compared for Ca. No measured shift was compared for V.", "limits": "There is no silicon channel, gate metal or fixed charge, and the layer was put at the interface by hand. The potentials have no explicit long-range electrostatics. PET-MAD's energies favour large dipoles more than r²SCAN's do, so it probably exaggerates differences between layers. The slab's free faces can set its gap. The melt's height is fixed by an assumed volume for each oxide, which the added thickness mostly repeats.", "note": "This is one small glass. Its step scatters from glass to glass by 0.6 to 1.2 V, depending on the layer, so only the mean of many is a prediction. A state's shares are as the DFT code divides it among the atoms, and another division would give other shares.", "zero_of_the_shifts": "The blank only adds HfO₂ to HfO₂, which should shift nothing, yet its vacuum step lies 0.26 ± 0.05 V from that of the stack with no layer, for an unknown cause. So the zero of these shifts is unsure by about that much, and those from the blank were mostly more negative than the measured ones.", "threshold_shift_of_all_cells_V": {"mean": -0.454, "standard_error": 0.074, "cells": 126, "mean_from_the_stack_with_no_layer": -0.197}, "r2SCAN": {"vacuum_step_hafnia_less_silica_eV": -0.68, "slab_gap_eV": 2.55, "highest_filled_state_shares": {"Si": 0.0, "O": 0.95, "Hf": 0.05, "Ca": 0.0, "V": 0.0}, "lowest_empty_state_shares": {"Si": 0.01, "O": 0.27, "Hf": 0.01, "Ca": 0.01, "V": 0.71}, "threshold_shift_V": -1.295, "largest_force_left_eV_per_angstrom": 0.062, "dopants": {"Ca": {"effective_coordination_number": 4.76, "oxygen_bond_angstrom": 2.33, "share_of_its_oxygens_on_Si": 0.44, "share_of_its_oxygens_on_Hf": 0.44}, "V": {"effective_coordination_number": 3.73, "oxygen_bond_angstrom": 1.721, "share_of_its_oxygens_on_Si": 0.12, "share_of_its_oxygens_on_Hf": 0.62}}, "Si_O_Si_bridges": 46, "oxygens_on_one_Si": 5, "O_O_bonds": 0}, "structure_from_the_learned_potentials": {"cell_angstrom": [10.5, 10.5, 29.0], "elements": "Si Si O O O Si O Si Si O O Si O O Si O O O O O O Si O O Si Si Si Si O O O Si O O O O Si O Si O O O O O Si O O O Si O O Si O Si O O Si O O O Si O Si O O O O O Si O Si O O O O Hf O Hf O Hf O O Hf O Hf Hf O O Hf O O O Hf O Hf O Hf O O O Hf O Hf O Hf Hf O Hf O O O O O O O O O O O O Hf O O O O Hf Hf O O Hf O O O Hf Hf Hf O Hf O O Hf O O O O O O Ca O O O V Ca V O Ca V O O O O V Ca O O O", "tags": "0110110001000111101101101011110110011101111111001001001110100000110001002121111122221222211212122111112211122121112121212212121212222122211122111111111111111111111111", "positions_angstrom": [[5.265, 9.789, 6.113], [7.526, 5.851, 9.168], [1.962, 5.753, 13.452], [4.364, 3.748, 6.518], [8.606, 5.374, 10.317], [1.331, 4.714, 12.451], [2.082, 4.79, 7.168], [4.171, 7.804, 8.126], [0.012, 1.104, 6.84], [0.066, 9.944, 11.375], [4.382, 6.175, 7.846], [0.307, 8.926, 5.848], [2.952, 1.602, 7.323], [9.697, 1.436, 13.015], [9.645, 8.646, 11.075], [7.97, 3.45, 13.07], [6.741, 7.097, 9.901], [5.263, 8.869, 7.49], [9.636, 3.103, 10.923], [0.416, 9.915, 14.099], [6.665, 4.502, 8.638], [4.22, 8.366, 11.111], [1.788, 2.928, 9.07], [0.81, 10.486, 5.952], [0.314, 0.259, 12.759], [8.231, 9.89, 6.085], [5.812, 6.982, 13.258], [6.874, 8.385, 10.955], [2.52, 3.579, 12.315], [1.714, 0.998, 12.363], [0.596, 0.721, 8.338], [6.528, 3.892, 12.438], [0.003, 4.003, 13.18], [3.448, 6.298, 5.477], [4.139, 8.991, 5.187], [9.931, 7.596, 12.254], [2.88, 0.427, 11.411], [6.658, 3.306, 10.91], [2.056, 1.378, 8.656], [4.622, 7.095, 12.005], [9.723, 8.015, 9.58], [4.348, 0.664, 15.445], [8.154, 9.326, 10.881], [5.048, 3.401, 12.959], [9.992, 4.528, 10.197], [4.073, 1.501, 11.611], [1.498, 8.148, 5.057], [10.365, 4.466, 8.645], [9.436, 2.929, 12.528], [6.758, 9.815, 5.426], [2.825, 8.132, 7.268], [5.732, 3.507, 9.558], [8.307, 6.558, 7.938], [2.994, 7.885, 5.66], [3.716, 7.921, 9.655], [2.674, 0.455, 9.803], [3.955, 3.1, 11.754], [8.932, 0.849, 6.477], [4.646, 7.484, 14.343], [9.318, 9.075, 5.159], [3.603, 5.219, 6.738], [0.397, 2.699, 6.729], [4.455, 2.186, 7.124], [5.073, 0.924, 6.287], [4.334, 3.886, 10.364], [0.747, 5.179, 11.01], [5.297, 2.321, 8.523], [10.45, 8.149, 7.267], [1.056, 3.74, 7.838], [5.542, 9.27, 10.798], [9.045, 8.014, 8.096], [8.076, 9.159, 7.518], [2.078, 5.694, 23.883], [5.532, 9.84, 20.286], [9.074, 5.694, 23.88], [8.973, 8.426, 18.571], [7.238, 4.513, 18.369], [3.764, 5.937, 19.781], [1.573, 4.813, 16.513], [7.365, 0.709, 19.833], [9.067, 2.885, 23.939], [2.073, 0.444, 23.889], [0.325, 1.736, 23.517], [0.329, 0.482, 21.934], [8.987, 3.232, 18.52], [9.08, 9.573, 22.42], [9.079, 0.445, 23.891], [0.324, 3.208, 22.131], [3.826, 6.984, 23.515], [7.274, 2.037, 18.247], [3.858, 4.433, 18.371], [5.575, 8.134, 23.942], [7.32, 5.914, 19.835], [5.571, 0.444, 23.876], [2.274, 8.7, 18.216], [7.334, 0.477, 21.933], [2.077, 4.322, 22.412], [8.996, 4.547, 20.244], [5.626, 8.403, 16.552], [2.132, 4.655, 20.295], [5.648, 3.266, 18.736], [3.995, 7.326, 18.132], [9.071, 4.319, 22.414], [7.312, 5.73, 21.933], [0.305, 5.85, 19.826], [3.848, 0.708, 19.837], [7.094, 9.766, 14.656], [5.569, 4.324, 22.416], [2.078, 2.886, 23.94], [9.115, 7.08, 20.102], [2.076, 8.136, 23.941], [0.286, 9.446, 18.318], [3.975, 9.913, 18.218], [9.102, 1.838, 20.083], [7.33, 8.454, 22.13], [2.464, 2.396, 16.354], [5.571, 5.692, 23.894], [9.097, 9.814, 20.231], [3.814, 0.475, 21.928], [5.526, 7.069, 20.12], [5.576, 9.566, 22.412], [5.568, 2.884, 23.94], [1.94, 7.101, 19.534], [3.827, 8.451, 22.122], [4.183, 1.894, 18.081], [3.821, 1.735, 23.509], [2.132, 3.364, 18.195], [3.823, 3.198, 22.115], [5.547, 4.577, 20.301], [7.325, 6.984, 23.517], [0.329, 8.454, 22.12], [0.33, 5.732, 21.928], [7.318, 3.204, 22.121], [0.267, 0.63, 19.661], [0.329, 6.988, 23.511], [2.077, 9.572, 22.414], [3.83, 5.728, 21.931], [5.672, 8.506, 18.682], [2.046, 1.834, 19.574], [9.304, 4.231, 16.57], [7.321, 1.738, 23.511], [9.081, 8.134, 23.943], [4.389, 5.6, 16.032], [10.365, 1.683, 17.915], [0.353, 4.222, 18.613], [6.441, 5.451, 12.863], [5.582, 1.873, 20.188], [8.738, 6.16, 13.441], [7.332, 9.771, 18.42], [8.788, 8.745, 16.425], [3.16, 9.377, 11.836], [10.462, 5.467, 16.559], [3.018, 4.188, 14.906], [3.381, 0.882, 16.676], [10.236, 6.375, 15.154], [1.236, 7.796, 14.023], [4.198, 7.225, 16.05], [7.283, 7.256, 18.306], [6.976, 7.828, 12.464], [2.165, 9.832, 20.121], [10.264, 6.69, 17.876], [7.224, 8.536, 15.642], [10.333, 0.097, 16.211], [2.547, 7.729, 16.138], [7.046, 7.055, 14.688], [2.05, 10.244, 16.685]]}, "structure_after_r2SCAN": {"cell_angstrom": [10.5, 10.5, 29.0], "elements": "Si Si O O O Si O Si Si O O Si O O Si O O O O O O Si O O Si Si Si Si O O O Si O O O O Si O Si O O O O O Si O O O Si O O Si O Si O O Si O O O Si O Si O O O O O Si O Si O O O O Hf O Hf O Hf O O Hf O Hf Hf O O Hf O O O Hf O Hf O Hf O O O Hf O Hf O Hf Hf O Hf O O O O O O O O O O O O Hf O O O O Hf Hf O O Hf O O O Hf Hf Hf O Hf O O Hf O O O O O O Ca O O O V Ca V O Ca V O O O O V Ca O O O", "tags": "0110110001000111101101101011110110011101111111001001001110100000110001002121111122221222211212122111112211122121112121212212121212222122211122111111111111111111111111", "positions_angstrom": [[5.265, 9.789, 6.113], [7.52, 5.853, 9.163], [1.938, 5.706, 13.447], [4.364, 3.748, 6.518], [8.595, 5.375, 10.314], [1.326, 4.673, 12.434], [2.082, 4.79, 7.168], [4.171, 7.804, 8.126], [0.012, 1.104, 6.84], [0.049, 9.926, 11.335], [4.382, 6.175, 7.846], [0.307, 8.926, 5.848], [2.952, 1.602, 7.323], [9.644, 1.388, 12.963], [9.617, 8.631, 11.065], [7.979, 3.456, 13.049], [6.718, 7.09, 9.884], [5.263, 8.869, 7.49], [9.624, 3.09, 10.898], [0.354, 9.862, 14.051], [6.665, 4.502, 8.638], [4.193, 8.359, 11.1], [1.79, 2.927, 9.067], [0.81, 10.486, 5.952], [0.282, 0.227, 12.726], [8.231, 9.89, 6.085], [5.749, 6.934, 13.236], [6.843, 8.366, 10.952], [2.526, 3.554, 12.28], [1.685, 0.977, 12.36], [0.596, 0.721, 8.338], [6.522, 3.851, 12.42], [0.034, 3.912, 13.166], [3.448, 6.298, 5.477], [4.139, 8.991, 5.187], [9.894, 7.578, 12.236], [2.858, 0.413, 11.41], [6.674, 3.26, 10.893], [2.056, 1.378, 8.656], [4.588, 7.068, 11.959], [9.713, 8.005, 9.573], [4.144, 0.583, 15.353], [8.125, 9.301, 10.88], [5.062, 3.332, 12.951], [9.977, 4.523, 10.192], [4.062, 1.472, 11.606], [1.498, 8.148, 5.057], [10.365, 4.466, 8.645], [9.43, 2.897, 12.501], [6.758, 9.815, 5.426], [2.825, 8.132, 7.268], [5.746, 3.496, 9.557], [8.307, 6.558, 7.938], [2.994, 7.885, 5.66], [3.69, 7.933, 9.639], [2.663, 0.452, 9.802], [3.964, 3.069, 11.747], [8.932, 0.849, 6.477], [4.548, 7.399, 14.296], [9.318, 9.075, 5.159], [3.603, 5.219, 6.738], [0.397, 2.699, 6.729], [4.455, 2.186, 7.124], [5.073, 0.924, 6.287], [4.353, 3.874, 10.368], [0.724, 5.168, 11.014], [5.297, 2.321, 8.523], [10.45, 8.149, 7.267], [1.056, 3.74, 7.838], [5.518, 9.259, 10.797], [9.045, 8.014, 8.096], [8.076, 9.159, 7.518], [1.908, 5.599, 23.799], [5.364, 9.752, 20.199], [8.903, 5.599, 23.795], [8.812, 8.328, 18.516], [7.068, 4.416, 18.283], [3.604, 5.847, 19.701], [1.432, 4.744, 16.481], [7.194, 0.616, 19.753], [8.896, 2.789, 23.855], [1.902, 0.348, 23.805], [0.154, 1.64, 23.433], [0.158, 0.387, 21.849], [8.81, 3.13, 18.444], [8.91, 9.478, 22.335], [8.908, 0.35, 23.807], [0.154, 3.113, 22.047], [3.655, 6.888, 23.431], [7.101, 1.932, 18.174], [3.71, 4.35, 18.288], [5.405, 8.038, 23.858], [7.154, 5.814, 19.752], [5.401, 0.348, 23.791], [2.106, 8.615, 18.154], [7.163, 0.381, 21.849], [1.906, 4.226, 22.328], [8.822, 4.451, 20.159], [5.469, 8.333, 16.488], [1.978, 4.546, 20.195], [5.483, 3.17, 18.668], [3.836, 7.241, 18.052], [8.901, 4.224, 22.329], [7.141, 5.635, 21.849], [0.137, 5.741, 19.749], [3.685, 0.614, 19.76], [6.982, 9.693, 14.622], [5.398, 4.228, 22.332], [1.908, 2.79, 23.856], [8.958, 6.982, 20.032], [1.905, 8.041, 23.857], [0.121, 9.336, 18.247], [3.81, 9.827, 18.133], [8.931, 1.751, 20.016], [7.16, 8.359, 22.046], [2.295, 2.318, 16.312], [5.401, 5.596, 23.81], [8.922, 9.719, 20.15], [3.643, 0.379, 21.844], [5.36, 6.979, 20.044], [5.406, 9.47, 22.328], [5.398, 2.789, 23.856], [1.775, 6.99, 19.448], [3.656, 8.355, 22.038], [4.032, 1.798, 17.999], [3.65, 1.639, 23.425], [1.974, 3.295, 18.154], [3.652, 3.103, 22.03], [5.383, 4.487, 20.218], [7.155, 6.888, 23.433], [0.158, 8.359, 22.036], [0.16, 5.636, 21.844], [7.148, 3.109, 22.036], [0.086, 0.531, 19.581], [0.158, 6.892, 23.427], [1.907, 9.476, 22.33], [3.66, 5.632, 21.847], [5.509, 8.415, 18.613], [1.873, 1.726, 19.48], [9.164, 4.138, 16.488], [7.151, 1.642, 23.427], [8.91, 8.038, 23.859], [4.26, 5.518, 15.979], [10.145, 1.547, 17.838], [0.179, 4.09, 18.561], [6.388, 5.413, 12.797], [5.411, 1.785, 20.119], [8.644, 6.154, 13.368], [7.17, 9.676, 18.33], [8.664, 8.652, 16.369], [3.133, 9.363, 11.826], [10.314, 5.379, 16.478], [2.896, 4.096, 14.904], [3.207, 0.796, 16.614], [10.124, 6.295, 15.071], [1.17, 7.736, 14.006], [4.055, 7.141, 15.999], [7.123, 7.162, 18.229], [6.928, 7.79, 12.453], [2.009, 9.726, 20.037], [10.094, 6.569, 17.802], [7.091, 8.469, 15.618], [10.17, 0.004, 16.138], [2.402, 7.65, 16.067], [6.938, 6.984, 14.657], [1.88, 10.163, 16.635]]}, "run_times": ["melt and quench of 2 cells with the learned potential PET-MAD, 64 runs (166 atoms): 2,355 to 5,177 s each on 4 vCPUs (AMD EPYC, Intel Xeon).", "r²SCAN relaxation, 128 runs (166 atoms): 123 to 894 s each on 16 vCPUs (AMD EPYC, Intel Xeon).", "HSE06 single point, 4 runs (166 atoms): 862 to 1,132 s each on 16 vCPUs (Intel Xeon)."]}